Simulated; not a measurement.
{"formula": "SrCrO3", "space_group": "I4/mcm", "property": "relaxed structure and formation energy", "method": {"name": "r²SCAN+U (U = 1 eV on Cr)", "program": "dft", "known_error": "On oxides and halides with a U in our tests, it missed measured formation enthalpies by 0.03 eV per atom and volumes by 1% on average. Its competing phases and elements may have used any of our builds. Put on one zero, their energies agreed within 0.13 meV per atom in nine of ten, but about one magnetic run in fifty ended in another state."}, "notes": ["The hull is built from a list of measured and predicted phases of these elements, in the same method. Most of those were relaxed by a learned potential and then loosely by DFT, which in a few left the potential's cell as it was.", "The energies of the metals with a U, and of O₂, F₂ and Cl₂, each have a shift that is fitted to measured formation enthalpies.", "A label such as O1 counts that element's sites, in the structure's order.", "The formation energy is relative to fcc Sr (ferromagnetic in r²SCAN, unlike the real metal; the moments lower that metal by about 8 meV per Sr atom), Cr's fitted energy and O₂'s fitted energy.", "r²SCAN+U can choose the wrong magnetic order, or give one to a crystal that really has none.", "With a U, an order of the d orbitals can distort a crystal far more than it really does."], "caution": "Some of these results are doubtful; see the notes after them.", "structure": {"cell": {"a": 5.451, "c": 7.497}, "sites": [["Sr", "4a", 0, 0, 0.25], ["Cr", "4d", 0, 0.5, 0], ["O", "4b", 0, 0.5, 0.25], ["O", "8h", 0.2452, 0.7452, 0]], "relaxed_in": "r²SCAN+U (U = 1 eV on Cr)", "before_relaxation": {"source": "a calculated one from the Open Quantum Materials Database", "space_group": "Imma", "cell": {"a": 5.39, "b": 7.764, "c": 5.43}, "sites": [["Sr", "4e", 0, 0.25, 0.4977], ["Cr", "4a", 0, 0, 0], ["O", "4e", 0, 0.25, 0.967], ["O", "8g", 0.25, 0.0189, 0.25]]}}, "values": {"formation_energy_eV_per_atom": -2.633, "energy_above_hull_meV_per_atom": 32, "band_gap_eV": 0.33, "density_g_per_cm3": 5.59, "volume_Å3_per_atom": 11.14, "magnetic_order": "antiferromagnetic", "kind_of_order_is_decided_in_this_method": true, "net_moment_μB_per_formula_unit": 0.0, "dimensions_of_bonding": 3, "is_polar": false, "nearest_neighbours_Å": {"Cr–O": 1.87, "Sr–O": 2.69}, "neighbours": {"Sr": "12 O (8 at 2.69 and 4 at 2.73 Å) [SrO₁₂ cuboctahedron]", "Cr": "6 O (2 at 1.87, 2 at 1.89 and 2 at 1.96 Å) [CrO₆ octahedron]", "O1": "2 Cr at 1.87 Å (180° apart) and 4 Sr at 2.73 Å", "O2": "2 Cr at 1.89 and 1.96 Å (180° apart) and 4 Sr at 2.69 Å"}, "shortest_distances_of_other_pairs_Å": {"Sr–Cr": 3.31, "Sr–Sr": 3.75, "Cr–Cr": 3.75}, "lowest_mixture_of_other_formulas": [{"formula": "Sr3Cr2O8", "space_group": "C2", "share_of_atoms": 0.65, "formation_energy_eV_per_atom": -2.668, "structure_is_from": "the Materials Project"}, {"formula": "SrCr2O4", "space_group": "Pmmn", "share_of_atoms": 0.35, "formation_energy_eV_per_atom": -2.66, "structure_is_from": "the Materials Project"}], "energy_above_that_mixture_meV_per_atom": 32}, "notes_on_the_results": {"notes": ["A learned potential took the first steps in at least one of the crystal's relaxations, and DFT finished the one that gave this structure. The crystal may be unstable against a distortion of lower symmetry.", "The crystal's structure is within 0.1 Å of space group P4/mmm.", "The starting structure has space group Imma with 10 atoms in the primitive cell.", "Through its 12 O, Sr shares faces with 6 Sr and 8 Cr, and corners with 12 Sr. Through its 6 O, Cr shares faces with 8 Sr, and corners with 6 Cr (Cr–O–Cr 180°).", "Another structure of this formula, one from the Materials Project in space group P2_1/m, lies 5 meV per atom above the crystal, which counts as a tie, and its volume is about 3% larger.", "Occupations of the d shells' natural orbitals, out of 1 for each spin, with U = 1 eV on Cr: Cr, majority 0.98, 0.93, 0.43, 0.40, 0.34 and minority 0.33, 0.30, 0.24, 0.19, 0.18.", "The electrons with a U may settle in several states, and this is the lowest that a search found in this cell. The orbitals with a U have less symmetry than the starting structure, and the atoms were free to follow.", "Whether the band gap is direct is left open, since the calculated cell, of 20 atoms, is nearly 2 copies of a smaller one, whose bands it folds together.", "In our tests on oxides of tetravalent or pentavalent Cr, so narrow a gap in r²SCAN with a U was typically a quarter of HSE06's. So it may be several times too narrow, though the only one that we could set against measurement was too wide.", "The search for the ground state also went on from the structure and moments of another calculation of this crystal, which had ended lower than its usual starts, and whose times aren't counted here. That calculation began from its own structure, in space group I4/mcm, which may have been a measured one."]}, "run_times": {"relaxation_and_ground_state": ["The learned potential PET-OMat, first guess at the structure, which DFT may not use (10 atoms): 9 s on 4 vCPUs (Intel Xeon).", "r²SCAN+U single point, 22 runs: from 10 s (10 atoms, 6×6×6 k-mesh, light settings) to 38 s (10 atoms, 200 k-points, spin-polarised, light settings) on 4 vCPUs (Intel Xeon), summing to 7.5 min.", "r²SCAN+U single point, 9 runs (20 atoms, spin-polarised, light settings): from 6 s to 13 s (both of those: 108 k-points) on 16 vCPUs (AMD EPYC), summing to 80 s.", "r²SCAN+U search for the lowest filling of the orbitals, 4 runs (spin-polarised, light settings): from 24 s (20 atoms, 16 k-points) to 7.7 min (10 atoms, 3×3×3 k-mesh) on 4 vCPUs (Intel Xeon), summing to 15 min.", "r²SCAN+U search for the lowest filling of the orbitals (20 atoms, 18 k-points, spin-polarised, light settings): 6 s on 16 vCPUs (Intel Xeon).", "r²SCAN+U relaxation, 7 runs (spin-polarised): from 8 s (10 atoms, 180 k-points, 6 steps) to 6.6 min (10 atoms, 7×7×7 k-mesh, 16 steps) on 16 vCPUs, summing to 8.7 min.", "r²SCAN+U single point, 23 runs (spin-polarised): from 5 s (10 atoms, 192 k-points, light settings) to 46 s (20 atoms, 108 k-points, light settings) on 16 vCPUs (Intel Xeon), summing to 4.5 min.", "r²SCAN+U single point, 3 runs (10 atoms): from 9 s (192 k-points, light settings) to 16 s (75 k-points, spin-polarised) on 4 vCPUs (Intel Xeon), summing to 40 s.", "r²SCAN+U relaxation, 8 runs (spin-polarised): from 8 s (10 atoms, 7×7×7 k-mesh, 2 steps) to 2.3 min (20 atoms, 96 k-points, 7 steps) on 16 vCPUs (Intel Xeon), summing to 4.3 min.", "r²SCAN+U single point with band energies, 3 runs (20 atoms, 245 k-points, spin-polarised): from 13 s (bands at 36 k-points) to 22 s (bands at 80 k-points) on 16 vCPUs (Intel Xeon), summing to 53 s.", "Together these used 6.9 vCPU-hours."]}}